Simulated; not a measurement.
{"series": "Interstitials at the Frank partial of interstitial type (Cd core) in CdTe", "what_changes": "the defect", "about": "These values are gathered from the members' own records, and the series may have further members that aren't given here. A pair of members is compared in the methods that have both. The methods disagree on it if two put it in opposite orders, each by more than any stated margin, and it's otherwise too close to tell if one is within that margin. Signs are counted likewise. A percentage is null where the mean size is within the margin. Agreement between methods doesn't show that they're right.", "quantities": [{"quantity": "the binding energy at the best place found, with the Fermi level at mid-gap unless a note says otherwise, in eV (positive for attraction)", "methods_and_checks": ["Plane-wave PAW DFT, on periodic arrays of dislocations 1 to 4 nm apart. r²SCAN relaxed the structures, and the other methods are single points. This kind of calculation missed its small check against measurements. In Si, r²SCAN binds neutral O 44% and neutral B 90% more strongly than measured, and neutral Au 53% more weakly, though measurements average over sites. A weaker check of sites, mostly against images of nitride alloys, passed with 9 of 10: in eight cases in GaN, AlN and diamond (four from one experiment) r²SCAN puts the solute on the observed side of the core, as its size alone would, and in GaN it picks the dislocation that gathers more Al, but not the one that gathers more Mg. Binding energies in other hosts, and the charge levels, are unchecked."], "members": [{"member": "H", "note": "Its charge is +1 at the core and +1 in the perfect crystal. Its Fermi level is 65% of the way up the gap. Its record lists doubts.", "r²SCAN": 1.33, "HSE06": 1.31, "dielectric-dependent r²SCAN hybrid": 1.36}, {"member": "Li", "note": "Its charge is +1 at the core and +1 in the perfect crystal. Its Fermi level is 65% of the way up the gap. Its record lists doubts.", "r²SCAN": 0.29, "HSE06": 0.23, "dielectric-dependent r²SCAN hybrid": 0.23}, {"member": "Na", "note": "Its charge is +1 at the core and +1 in the perfect crystal. Its Fermi level is 65% of the way up the gap. Its record lists doubts.", "r²SCAN": 0.53, "HSE06": 0.52, "dielectric-dependent r²SCAN hybrid": 0.51}, {"member": "Cl", "note": "Its charge is +1 at the core and −1 in the perfect crystal. Its Fermi level is 65% of the way up the gap. Its record lists doubts.", "r²SCAN": 2.17, "HSE06": 2.33, "dielectric-dependent r²SCAN hybrid": 2.12}, {"member": "Cu", "note": "Its charge is +1 at the core and +1 in the perfect crystal. Its Fermi level is 65% of the way up the gap. Its record lists doubts.", "r²SCAN": 0.72, "HSE06": 0.58, "dielectric-dependent r²SCAN hybrid": 0.64}, {"member": "Ag", "note": "Its charge is +1 at the core and +1 in the perfect crystal. Its Fermi level is 65% of the way up the gap. Its record lists doubts.", "r²SCAN": 0.69, "HSE06": 0.6, "dielectric-dependent r²SCAN hybrid": 0.61}], "agreement": {"margin": 0.03, "all methods": {"on_each_member's_sign": {"agree": 6, "disagree": 0}, "on_each_pair's_order": {"agree": 14, "disagree": 0, "too_close_to_tell": 1}}, "HSE06 against r²SCAN": {"on_each_member's_sign": {"agree": 6, "disagree": 0}, "on_each_pair's_order": {"agree": 14, "disagree": 0, "too_close_to_tell": 1}, "mean_difference": -0.0267, "mean_absolute_difference_as_percent_of_the_mean_size": 8.4, "mean_absolute_difference_in_changes_between_members_as_percent_of_their_mean_size": 15.0}, "dielectric-dependent r²SCAN hybrid against r²SCAN": {"on_each_member's_sign": {"agree": 6, "disagree": 0}, "on_each_pair's_order": {"agree": 14, "disagree": 0, "too_close_to_tell": 1}, "mean_difference": -0.0433, "mean_absolute_difference_as_percent_of_the_mean_size": 5.6, "mean_absolute_difference_in_changes_between_members_as_percent_of_their_mean_size": 6.3}}}]}